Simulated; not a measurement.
{"material": "amorphous Sb₂₀Se₅₃.₆Te₂₆.₄", "family": "chalcogenide glasses", "design": {"Ge": 0, "As": 0, "Sb": 20, "Si": 0, "Ga": 0, "chalcogens": {"Se": 67, "Te": 33}}, "nominal_atomic_percent": {"Sb": 20, "Se": 53.6, "Te": 26.4}, "method": "One small cell of this glass, which a learned potential quenched from the melt. r²SCAN-D3 in the DFT code relaxed the atoms without spin, in a cell whose volume the potential had set, and HSE06 was run on the result. A gap lies between a cell's highest filled and lowest empty levels at Γ. The gap without tail states leaves about four orbitals per hundred atoms out of each band. The formation energy is from the elements' crystals, with no correction. The quench is many orders of magnitude faster than any real melt's, and the glass has no hydrogen or pores, so a deposited film may be denser or lighter. This composition may crystallise or unmix when it is really melted. In tests r²SCAN-D3 lowered the potential's resting cells by 20 to 75 meV/atom, so the potential's structures are approximate. No glass with Sb and without Ge was compared with measurements. In such selenides this potential has given Sb four Se at 2.72 Å, where measured Ge–Ga–Sb–Se glasses have three at 2.58 Å, so this network may be its artefact.", "check_against_measurements": "None of these values has been checked against measurements.", "atoms_in_the_cell": {"Sb": 16, "Se": 42, "Te": 21}, "shows_crystalline_order": false, "formation_energy_ev_per_atom": -0.027, "relaxation": {"converged": true, "steps": 27, "energy_change_ev": -2.724, "largest_force_left_ev_per_angstrom": 0.063}, "structure_from_the_learned_potential": {"cubic_cell_side_angstrom": 13.613, "positions_angstrom": {"Sb": [[7.182, 4.104, 8.324], [4.485, 10.762, 5.85], [4.845, 3.613, 3.078], [1.96, 6.869, 0.965], [11.206, 7.632, 8.274], [5.059, 8.785, 0.227], [7.079, 12.185, 12.352], [5.969, 0.019, 2.702], [4.737, 5.901, 5.998], [11.508, 13.325, 13.227], [12.952, 3.205, 0.189], [2.751, 0.475, 4.721], [2.497, 8.366, 8.196], [0.92, 2.508, 10.607], [10.44, 9.843, 11.564], [3.868, 11.09, 10.719]], "Se": [[7.579, 1.528, 8.785], [9.73, 12.351, 11.162], [2.505, 4.904, 8.273], [6.113, 5.827, 3.79], [2.627, 10.971, 8.265], [5.443, 3.399, 6.566], [9.251, 12.431, 4.321], [9.172, 8.991, 9.48], [12.762, 5.713, 12.761], [1.664, 3.694, 6.395], [1.824, 3.155, 12.92], [4.579, 4.399, 0.572], [12.54, 2.723, 4.023], [5.549, 4.487, 10.426], [4.797, 8.093, 9.38], [12.179, 13.146, 6.706], [3.126, 8.384, 5.641], [7.1, 2.335, 2.781], [10.498, 5.421, 9.598], [0.714, 5.034, 9.829], [6.242, 9.908, 3.996], [11.255, 11.087, 1.051], [12.998, 10.761, 9.934], [2.438, 5.054, 4.663], [2.595, 11.544, 4.262], [0.312, 4.001, 2.639], [6.504, 1.189, 12.405], [6.306, 11.571, 9.953], [9.909, 13.594, 6.341], [9.733, 0.874, 1.305], [13.606, 8.597, 0.815], [12.058, 2.172, 11.342], [10.481, 6.326, 12.773], [4.666, 11.439, 13.612], [3.609, 0.937, 2.087], [0.109, 0.511, 1.147], [3.337, 0.074, 10.911], [8.225, 9.341, 13.064], [9.941, 4.62, 2.56], [1.794, 0.459, 7.433], [13.267, 6.611, 6.633], [3.599, 8.371, 2.341]], "Te": [[12.351, 7.15, 4.347], [5.551, 0.083, 5.553], [13.361, 8.229, 10.264], [6.677, 5.846, 0.59], [11.218, 3.608, 8.009], [1.229, 10.793, 0.942], [9.188, 6.921, 5.812], [12.431, 9.91, 4.148], [7.189, 6.111, 11.462], [8.293, 10.312, 5.445], [9.648, 3.215, 0.346], [0.513, 11.896, 12.051], [12.405, 10.512, 6.842], [3.106, 7.678, 12.111], [9.471, 4.111, 5.939], [13.105, 0.242, 3.64], [6.808, 7.421, 7.576], [8.777, 10.827, 1.549], [8.523, 1.987, 11.14], [3.98, 0.917, 8.6], [10.037, 6.974, 1.637]]}}, "structure_relaxed_by_dft": {"cubic_cell_side_angstrom": 13.613, "positions_angstrom": {"Sb": [[7.201, 4.298, 8.418], [4.661, 10.713, 5.866], [5.19, 3.549, 3.115], [2.027, 6.648, 1.041], [11.319, 7.845, 8.2], [4.902, 8.82, 0.184], [6.984, 11.945, 12.17], [6.279, 13.564, 2.867], [4.791, 6.009, 5.62], [11.598, 13.126, 13.354], [12.741, 3.204, 0.108], [3.004, 0.584, 4.612], [2.367, 8.541, 8.011], [1.241, 2.679, 10.801], [10.249, 9.645, 11.612], [3.88, 11.007, 10.437]], "Se": [[7.604, 1.641, 8.63], [9.738, 12.193, 11.266], [2.554, 4.678, 8.293], [6.664, 5.84, 3.821], [2.565, 11.182, 8.156], [5.383, 3.595, 6.762], [9.322, 12.481, 4.168], [9.13, 8.91, 9.42], [12.779, 5.625, 12.689], [1.836, 3.283, 6.583], [1.735, 3.472, 13.191], [4.843, 4.322, 0.604], [12.443, 2.549, 4.4], [5.642, 4.431, 10.557], [4.692, 7.896, 9.131], [11.433, 13.485, 6.977], [2.999, 8.497, 5.532], [7.445, 2.264, 3.004], [10.456, 5.555, 9.255], [0.663, 5.026, 9.705], [6.23, 9.946, 3.827], [11.0, 10.916, 1.195], [12.985, 10.917, 10.434], [2.048, 4.807, 3.965], [2.693, 11.647, 4.409], [13.502, 4.307, 3.235], [6.555, 0.993, 12.396], [6.306, 11.54, 9.678], [9.272, 0.291, 6.033], [9.79, 0.844, 1.141], [13.481, 8.218, 1.135], [12.399, 1.963, 11.402], [10.486, 6.268, 12.706], [4.632, 11.448, 13.585], [3.977, 1.021, 2.108], [0.252, 0.366, 1.286], [3.31, 13.57, 10.965], [7.907, 9.162, 12.78], [10.148, 4.451, 2.36], [1.918, 1.016, 7.632], [13.481, 6.683, 6.722], [3.546, 8.309, 2.326]], "Te": [[12.53, 7.429, 4.572], [5.706, 0.049, 5.672], [13.163, 8.315, 10.403], [6.759, 6.024, 0.684], [11.474, 3.832, 7.745], [0.581, 10.621, 1.24], [9.621, 6.887, 5.253], [12.73, 10.248, 4.648], [7.02, 6.385, 11.509], [8.322, 10.285, 5.237], [9.557, 3.217, 0.127], [1.058, 11.561, 12.234], [11.393, 10.84, 7.059], [2.967, 7.64, 12.139], [9.558, 4.057, 5.776], [13.396, 0.198, 3.745], [6.457, 7.576, 7.304], [8.444, 10.618, 1.334], [8.518, 1.562, 10.97], [4.171, 1.065, 8.864], [9.965, 6.88, 1.541]]}}, "run_times": ["a learned potential's quench at 0.5 K/ps in LAMMPS, 4 melts to a run, 4 runs (399 to 401 atoms): 6,904 to 7,020 s each on 4 vCPUs (AMD EPYC).", "a learned potential's quench of 6 small cells in LAMMPS (80 atoms): 196 s on 4 vCPUs (AMD EPYC).", "r²SCAN-D3 relaxation, 6 runs (79 to 80 atoms): 265 to 936 s each on 16 vCPUs (Intel Xeon).", "r²SCAN-D3 single point, 6 runs (79 to 80 atoms): 15 to 72 s each on 16 vCPUs (AMD EPYC, Intel Xeon).", "HSE06 single point, 6 runs (79 to 80 atoms): 395 to 830 s each on 16 vCPUs (Intel Xeon)."]}